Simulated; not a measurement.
{"formula": "Sr2Pd6SnAs", "space_group": "R-3m", "property": "Mössbauer parameters", "of": {"nucleus": "119Sn"}, "method": {"name": "r²SCAN", "program": "dft", "known_error": "In our tests its isomer shifts missed 27 measured ones by 0.12 mm/s on average, and its splittings were typically a quarter off, and too large for tin(II)."}, "notes": ["The parameters are for atoms at rest. Velocities are for the γ ray of 23.87 keV. The splitting has the sign of eQVzz, for the excited level's tabulated quadrupole moment Q of −132 mb (Stone, IAEA, INDC(NDS)-0833, 2021).", "The isomer shift is against CaSnO₃ or SnO₂, from the density at the nucleus by a straight line that is fitted to the measured shifts of 27 sites. How well it ranks similar crystals hasn't been tested.", "Spin–orbit coupling is left out, which can move the gradients at and beside Sn. In our tests it moved some heavy elements' by next to nothing, and Bi's in Bi₂Se₃ by over half."], "structure": {"cell": {"a": 6.639, "c": 17.549}, "sites": [["Sr", "6c", 0, 0, 0.2776], ["Pd", "18h", 0.139, 0.861, 0.1166], ["Sn", "3a", 0, 0, 0], ["As", "3b", 0, 0, 0.5]], "relaxed_in": "r²SCAN", "starting_structure": "a calculated one from the Alexandria database"}, "values": {"sites": {"Sn": {"isomer_shift_mm_per_s": 1.57, "quadrupole_splitting_mm_per_s": 2.12, "Vzz_1e21_V_per_m2": -25.6, "asymmetry": 0, "Vzz_axis": "along c"}}}, "ground_state": {"method": "r²SCAN", "program": "dft", "energy_above_hull_meV_per_atom": 87, "magnetic_order": "none"}, "notes_on_the_results": {"notes": ["By Löwdin's projections, Sn's valence shell holds 1.28 s and 2.89 p electrons, of which the p orbital along the axis of Vzz holds 1.10 electrons, and the two across it 0.90 each on average. These counts move charge from anions to cations, so they compare only between sites with like neighbours, and to about 0.03 electron. In our tests such counts followed large changes of a gradient, but not always those of about 10%. In a few test crystals an s electron was worth about +3.6 mm/s of shift, and a p electron −0.4."]}, "run_times": {"this_property": ["r²SCAN single point with electric field gradients, 2 runs (10 atoms): 15 s (2,000 k-points) and 19 s (1,024 k-points) on 16 vCPUs.", "r²SCAN single point (10 atoms, 432 k-points): 57 s on 4 vCPUs (Intel Xeon).", "Together these used 13 vCPU-minutes."]}}